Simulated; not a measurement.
{"formula": "C13H10ClNO", "space_group": "P-1", "property": "orbital make-up of the electronic states", "method": {"name": "r²SCAN+rVV10, with Löwdin's projections of the states", "program": "our DFT code", "known_error": "In our tests on 61 crystals, our DFT code and VASP agreed within 0.05 eV on a centre and 1 point on a share nine times in ten, but another choice of orbitals often changes a share by 10 to 60% of itself, and typically moves a centre by 0.1 eV, or by 0.3 for an early metal's d and 0.7 for a metal's p."}, "notes": ["Our DFT code projects the states on free atoms' orbitals, made orthogonal by Löwdin's method, and our own script averages over energy, so counts and shares are approximate.", "A shell's centre is the mean energy of the middle 80% of its filled states, over all its element's atoms, and its marks are the means around their 10% and 90% points. Its count includes its share of the bonds, so a formally empty shell has one too.", "Energies are from the valence-band top, and states are counted down to −12 eV. A shell may have gaps between its marks, so its centre is a mean and needn't be a level. Weight in a distant band can pull a mark far out, and the centre too.", "The shares of the highest filled and the lowest empty state are means over any states that are degenerate with them. Those within 0.3 eV can differ, since a flatter band nearby can outweigh that state.", "The rest of the states lies in shells that aren't named, such as most elements' outer s, or in no orbital, as between the atoms.", "The remaining notes are on the crystal's structure and ground state.", "In a crystal of molecules, the gap in r²SCAN+rVV10 was typically 35 to 45% narrower than by G₀W₀ in our tests."], "caution": "Some of these results are doubtful; see the notes after them.", "structure": {"cell": {"a": 5.384, "b": 7.337, "c": 13.601, "alpha": 106.96, "beta": 100.92, "gamma": 90.04}, "sites": [["C", "2i", 0.016, 0.2269, 0.1478], ["C", "2i", 0.078, 0.6775, 0.6785], ["C", "2i", 0.1426, 0.6894, 0.784], ["C", "2i", 0.1484, 0.2516, 0.3604], ["C", "2i", 0.2068, 0.1756, 0.6618], ["C", "2i", 0.2095, 0.1722, 0.7634], ["C", "2i", 0.2413, 0.157, 0.187], ["C", "2i", 0.3098, 0.1692, 0.2926], ["C", "2i", 0.3732, 0.6643, 0.1803], ["C", "2i", 0.377, 0.6641, 0.2825], ["C", "2i", 0.4137, 0.257, 0.638], ["C", "2i", 0.4189, 0.2534, 0.8413], ["C", "2i", 0.4253, 0.2592, 0.5298], ["H", "2i", 0.0362, 0.7848, 0.9349], ["H", "2i", 0.0408, 0.2772, 0.5002], ["H", "2i", 0.0428, 0.1108, 0.6014], ["H", "2i", 0.0523, 0.106, 0.782], ["H", "2i", 0.2052, 0.618, 0.626], ["H", "2i", 0.2118, 0.6012, 0.1183], ["H", "2i", 0.2176, 0.6004, 0.3012], ["H", "2i", 0.3184, 0.633, 0.8125], ["H", "2i", 0.3658, 0.0898, 0.1347], ["H", "2i", 0.4836, 0.1124, 0.3219], ["O", "2i", 0.3709, 0.737, 0.4985], ["N", "2i", 0.1956, 0.2578, 0.4665], ["Cl", "2i", 0.419, 0.249, 0.9682]], "relaxed_in": "r²SCAN+rVV10", "starting_structure": "a measured one from the Crystallography Open Database"}, "values": {"filled_shells": {"C 2p": {"electrons_per_atom": 2.8, "centre_eV": -4.74, "lower_mark_eV": -9.5, "upper_mark_eV": -0.9}, "H 1s": {"electrons_per_atom": 0.7, "centre_eV": -5.89, "lower_mark_eV": -9.9, "upper_mark_eV": -3.1}, "O 2p": {"electrons_per_atom": 4.7, "centre_eV": -3.09, "lower_mark_eV": -6.6, "upper_mark_eV": -0.7}, "N 2p": {"electrons_per_atom": 3.8, "centre_eV": -5.95, "lower_mark_eV": -10.6, "upper_mark_eV": -0.7}, "Cl 3p": {"electrons_per_atom": 5.1, "centre_eV": -3.33, "lower_mark_eV": -6.7, "upper_mark_eV": -1.5}}, "shares_within_0.3_eV_of_the_valence_band_top_percent": {"C 2p": 68, "N 2p": 21, "O 2p": 8, "Cl 3p": 2, "the rest": 1}, "shares_within_0.3_eV_of_the_conduction_band_bottom_percent": {"C 2p": 79, "O 2p": 10, "N 2p": 3, "Cl 3p": 2, "H 1s": 1, "the rest": 5}, "shares_of_the_highest_filled_state_percent": {"C 2p": 70, "N 2p": 20, "O 2p": 7, "Cl 3p": 2, "the rest": 1}, "shares_of_the_lowest_empty_state_percent": {"C 2p": 80, "O 2p": 10, "N 2p": 3, "Cl 3p": 2, "the rest": 5}}, "ground_state": {"method": "r²SCAN+rVV10", "program": "our DFT code", "energy_above_hull_meV_per_atom": 224, "magnetic_order": "none"}, "notes_on_the_results": {"notes": ["What a shell has below the lowest energy that is counted, as in the 2s bands of N, O and F, is left out, so its count can be short. That limit may run through a band here, so the marks and centres of N 2p may depend on it.", "The remaining notes are on the crystal's structure and ground state.", "Its volume ends 8% smaller than in the measured structure from which it began. The calculation leaves out thermal and zero-point expansion."]}, "run_times": {"this_property": ["Our DFT code, r²SCAN+rVV10 single point with density of states (52 atoms, 60 k-points, 440-point k-mesh for the density of states): 2.2 min on 16 vCPUs (AMD EPYC)."]}}